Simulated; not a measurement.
{"formula": "Ti4CrBi2", "space_group": "I4/mcm", "property": "relaxed structure and formation energy", "method": {"name": "r²SCAN", "program": "dft", "known_error": "On magnetic metals in our tests, it missed measured formation enthalpies by 0.08 eV per atom and volumes by 2% on average. Its competing phases and elements may have used any of our builds. Put on one zero, their energies agreed within 0.13 meV per atom in nine of ten, but about one magnetic run in fifty ended in another state."}, "notes": ["A learned potential took the relaxation's first steps, and DFT finished it. No distortion of lower symmetry was looked for, except any that an order of spins or orbitals brings, so the crystal may be unstable against one.", "The values with spin–orbit coupling rest on a further run, with no atom moved and the spins started along c. All the others leave it out. In our tests on four compounds of Pb, formation energies lay 0.12 eV per atom below measured enthalpies on average without the coupling, and 0.03 below with it.", "The hull is built from a list of measured and predicted phases of these elements, in the same method. Most of those were relaxed by a learned potential and then loosely by DFT, which in a few left the potential's cell as it was.", "In our tests the cohesive energies of 22 transition metals missed by 0.4 eV per atom on average, and a compound carries its elements' errors in proportion.", "Without spin–orbit coupling, which lowers free atoms of Tl, Pb, Bi and Po, the cohesive energy is too high.", "The states at the Fermi level are averaged over about 0.1 eV.", "Our list of phases has no other structure of this formula, so none was compared.", "The relaxed crystal is itself among the listed phases, one from the Materials Project.", "r²SCAN puts the magnetic metals Cr, Fe and Co too low in energy beside many of their compounds, so one that has been made can seem unstable, most of all where that element is among its competing phases. In our tests, the formation energies of CoSb, Co₂P, Zr₂Co, HfCo₂, FeGe, FeSi and Cr₃Si lay about 0.1 to 0.2 eV per atom above measured ones, but those of Pt's alloys with Cr or Fe (CrPt₃, FePt, FePt₃ and Fe₃Pt) lay about as far below.", "r²SCAN can give a metal moments that are too large, or that the real one lacks, and can choose the wrong order."], "values": {"formation_energy_eV_per_atom": -0.225, "energy_above_hull_meV_per_atom": 0, "cohesive_energy_eV_per_atom": 4.05, "band_gap_eV": 0.0, "states_at_fermi_level_per_eV_per_atom": 0.25, "unenhanced_sommerfeld_coefficient_mJ_per_K2_per_mol_of_atoms": 0.58, "density_g_per_cm3": 7.77, "volume_Å3_per_atom": 20.19, "magnetic_order": "ferrimagnetic", "kind_of_order_is_decided_in_this_method": true, "net_moment_μB_per_formula_unit": 0.21, "formation_energy_with_spin_orbit_eV_per_atom": -0.202, "band_gap_with_spin_orbit_eV": 0.0, "states_at_fermi_level_with_spin_orbit_per_eV_per_atom": 0.26, "dimensions_of_bonding": 3, "is_polar": false, "nearest_neighbours_Å": {"Ti–Cr": 2.53, "Ti–Bi": 2.9}, "neighbours": {"Ti": "2 Cr at 2.53 Å (61° apart), 4 Bi (1 at 2.90, 1 at 2.99 and 2 at 3.16 Å) and 7 Ti at 3.05 to 3.40 Å", "Cr": "8 Ti at 2.53 Å and 2 Cr at 2.56 Å", "Bi": "8 Ti (2 at 2.90, 2 at 2.99 and 4 at 3.16 Å)"}, "shortest_distances_of_other_pairs_Å": {"Bi–Bi": 3.93}, "lowest_mixture_of_other_formulas": [{"formula": "Ti2Bi", "space_group": "I4/mmm", "share_of_atoms": 0.857, "formation_energy_eV_per_atom": -0.248, "structure_is_from": "the Materials Project"}, {"formula": "Cr", "share_of_atoms": 0.143}], "energy_above_that_mixture_meV_per_atom": -12}, "structure": {"cell": {"a": 10.515, "c": 5.113}, "sites": [["Ti", "16k", 0.079, 0.1925, 0], ["Cr", "4a", 0, 0, 0.25], ["Bi", "8h", 0.1416, 0.6416, 0]], "relaxed_in": "r²SCAN", "before_relaxation": {"source": "a calculated one from the Materials Project", "space_group": "I4/mcm", "cell": {"a": 10.518, "c": 5.095}, "sites": [["Ti", "16k", 0.0793, 0.1918, 0], ["Cr", "4a", 0, 0, 0.25], ["Bi", "8h", 0.141, 0.641, 0]]}}, "notes_on_the_results": {"notes": ["The formation energy is relative to ω-Ti (lower in r²SCAN than its usual form), antiferromagnetic bcc Cr and rhombohedral Bi.", "It has no gap, as the valence and conduction bands overlap, by at least 0.52 eV.", "With spin–orbit coupling it has no gap, as the valence and conduction bands, of both spins together, overlap by at least 0.38 eV. Without it there is none, as they overlap by at least 0.40 eV. The two overlaps come from different k-points, so a change in them needn't all be the coupling's."]}, "run_times": {"relaxation_and_ground_state": ["The learned potential PET-OMat, first guess at the structure, which DFT may not use (14 atoms): 7 s on 4 vCPUs (Intel Xeon).", "r²SCAN single point, 5 runs (14 atoms): from 16 s (160 k-points, light settings) to 1.8 min (160 k-points, spin-polarised, light settings) on 4 vCPUs (AMD EPYC), summing to 3.8 min.", "r²SCAN single point, 10 runs (spin-polarised): from 16 s (28 atoms, 80 k-points, light settings) to 98 s (28 atoms, 96 k-points, light settings) on 16 vCPUs (AMD EPYC), summing to 7.5 min.", "r²SCAN relaxation, 4 runs (spin-polarised): from 32 s (14 atoms, 160 k-points, 5 steps) to 95 s (28 atoms, 160 k-points, 4 steps) on 16 vCPUs (AMD EPYC), summing to 3.8 min.", "r²SCAN single point, 2 runs (14 atoms, 160 k-points, spin-polarised, light settings): 94 s to 2.6 min each on 4 vCPUs (AMD EPYC).", "r²SCAN single point, 4 runs (spin-polarised, light settings): from 32 s (14 atoms, 192 k-points) to 3.8 min (56 atoms, 48 k-points) on 16 vCPUs (AMD EPYC), summing to 6.3 min.", "r²SCAN single point with band energies, 4 runs (14 atoms, 320 k-points, spin-polarised): from 23 s (bands at 18 k-points) to 56 s (bands at 263 k-points) on 16 vCPUs (AMD EPYC), summing to 2.5 min.", "r²SCAN single point with density of states (14 atoms, 81 k-points, 648-point k-mesh for the density of states, spin-polarised): 19 s on 16 vCPUs (AMD EPYC).", "r²SCAN+SOC single point with density of states (14 atoms, 81 k-points, 648-point k-mesh for the density of states): 55 s on 16 vCPUs (AMD EPYC).", "r²SCAN+SOC single point with band energies (14 atoms, 81 k-points, bands at 17 k-points): 41 s on 16 vCPUs (AMD EPYC).", "Together these used 6.4 vCPU-hours."]}}